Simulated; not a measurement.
{"formula": "Mg2TeSe", "space_group": "Cm", "property": "point defect", "of": {"defect": "Te vacancy", "site": ["Te", "2a", 0.6741, 0, 0.5307]}, "method": {"name": "r²SCAN+rVV10 supercell at one k-point, searched from several starting structures in PBEsol, corrected for its size, and set against HSE06's band edges", "program": "VASP 6.6.1, with our DFT code for the band edges and the permittivity, and pydefect 0.10.1 for the correction", "known_error": "Seven anion vacancies' levels were 0.6 eV from measured ones on average; formation energies were 0.5 eV off for Schottky and Frenkel pairs, nearly all in halides, and a like calculation of neutral oxygen vacancies was 0.8 eV off."}, "notes": ["Charges from +2 to −2 were calculated, in a supercell of 48 atoms whose images lie 11.5 Å apart. There, at one mean-value k-point, away from Γ, VASP relaxed 14 defect structures with PBEsol, and then, with r²SCAN+rVV10, the best at each charge that the defect held. A relaxation stops, often at its first step in the second functional, once it is predicted to gain under 4 meV more in the first or 8 meV in the second, and that gain is counted. One that runs out of steps may have up to 50 meV left. The size correction (after Kumagai and Oba) uses a static permittivity of 7.0 to 7.1 by axis. Of two sites it is on the one that is lowest at a charge of +2, by 0.01 eV in PBEsol. Its other charges were started only there, and on another site its levels may differ.", "The remaining notes are on the crystal's structure and ground state.", "The gap in r²SCAN+rVV10 is typically 20 to 30% too narrow, by our tests.", "With spin–orbit coupling a gap in r²SCAN+rVV10 is usually too narrow, so it needn't be nearer the real one than the gap without."], "caution": "Some of these results are doubtful; see the notes after them.", "structure": {"cell": {"a": 14.476, "b": 4.377, "c": 7.567, "beta": 100.3}, "sites": [["Mg", "2a", 0, 0, 0], ["Mg", "2a", 0.2345, 0, 0.7426], ["Mg", "2a", 0.4795, 0, 0.4596], ["Mg", "2a", 0.7451, 0, 0.2121], ["Te", "2a", 0.4294, 0, 0.7971], ["Te", "2a", 0.6741, 0, 0.5307], ["Se", "2a", 0.1814, 0, 0.0488], ["Se", "2a", 0.9257, 0, 0.2862]], "relaxed_in": "r²SCAN+rVV10", "starting_structure": "a calculated one from the Alexandria database"}, "values": {"host_band_gap_eV": 3.01, "stable_charges": [2, 0, -1], "further_charges_may_be_stable": true, "transition_levels": [{"charges": "+2/0", "above_valence_band_eV": 1.5, "below_conduction_band_eV": 1.51}, {"charges": "0/-1", "above_valence_band_eV": 2.87, "below_conduction_band_eV": 0.14}], "formation_energy_with_fermi_level_at_valence_band_top_eV": {"+2": -1.04, "+1": 0.49, "0": 1.96, "-1": 4.82, "-2": 8.34}, "formation_energy_with_fermi_level_in_mid_gap_eV": 1.96, "growth_for_these_energies": {"favours_the_defect": "most", "chemical_potentials_from_elements_at_0_K_eV": {"Te": -2.06}, "in_equilibrium_with": ["the phases into which the crystal would decompose, in its place", "elemental Mg", "solid MgTe from the Materials Project"]}, "opposite_growth": {"chemical_potentials_from_elements_at_0_K_eV": {"Te": -0.09}, "in_equilibrium_with": ["the phases into which the crystal would decompose, in its place", "solid MgTe from the Materials Project", "solid MgTe₂ from the Materials Project"], "adds_to_formation_energy_eV": 1.97}, "unpaired_electrons": {"+2": 0, "0": 0, "-1": 1}, "capture_of_a_carrier": {"charge_before": 1, "captures": "hole", "zero_phonon_line_eV": 1.54, "relaxation_energy_eV": 1.14, "mean_phonon_energy_meV": 20, "huang_rhys_factor": 57.0, "classical_barrier_to_nonradiative_capture_eV": 0.03, "emission_peak_if_radiative_eV": null, "emission_width_at_300_K_eV": null}}, "ground_state": {"method": "r²SCAN+rVV10", "program": "our DFT code", "energy_above_hull_meV_per_atom": 26, "magnetic_order": "none"}, "notes_on_the_results": {"notes": ["Aligned by the mean electrostatic potential, HSE06's valence-band top lies 0.29 eV below r²SCAN+rVV10's, and its conduction-band bottom level with r²SCAN+rVV10's, whose gap is 2.72 eV with the supercell's settings. These values leave out spin–orbit coupling, which narrows the ground state's gap by 0.10 eV. Unless it is said below, a deep level stays put while those edges move, so its depth changes by that edge's shift.", "The level (+2/0) takes more than one electron at once, but there the charge +1 lies 0.04 eV higher, so near that a negative U isn't shown.", "At a charge of +2, its 4 nearest Mg (at first 2.77 Å away) move about 0.6 Å outwards. At a charge of 0, its 4 nearest Mg (at first 2.77 Å away) move about 0.4 Å inwards. At a charge of −1, with one unpaired electron and 72% of the atoms' spin on four Mg and four Se, its 4 nearest Mg (at first 2.77 Å away) move by 0.5 to 0.7 Å inwards.", "These energies put the crystal 26 meV per atom above its competing phases of other formulas, which is within the functional's error, so it is taken as level with them, which narrows the chemical potentials' range or fixes them.", "At a charge of +1 the defect can capture a hole from the valence-band top, which frees 1.54 eV. The atoms then move, by 6.3 amu^½ Å in mass-weighted distance, and give 1.14 eV to phonons, so the emission peaks at 0.39 eV. Of that relaxation, 0.18 eV is the correction for the cell's size, mostly for the ions' polarisation beyond it. The motion and its forces are only those within the cell. By the forces that set off that motion, the phonons' mean energy is 20 meV, and so the Huang–Rhys factor is 57. That makes the band 0.36 eV wide at half its height in the cold, and 0.59 eV at 300 K. The two states' parabolas cross 0.03 eV up, which is the classical barrier to capture without light. Any error in HSE06's gap passes into these energies. This capture is at the level (+2/+1), 1.54 eV above the valence-band top and 1.48 eV below the conduction-band bottom. That isn't among the levels above, since the state at a charge of +1 misses being stable by 0.04 eV where it comes nearest. In that state, with one unpaired electron and 63% of the atoms' spin on three Mg, three Te and one Se, its 4 nearest Mg (at first 2.77 Å away) move by up to 0.3 Å outwards and 0.1 Å inwards. Stiff modes rule the phonons' mean energy, so the Huang–Rhys factor is a lower bound. By these energies so much of what the capture frees goes to phonons that it would hardly give light, so its peak and width are only for information. In our tests in GaN, this method's emission peaks were 0.15 to 0.9 eV too low.", "With the Fermi level less than 0.52 eV above the valence-band top its energy is below zero, so it would form until it had pushed the Fermi level back.", "HSE06 often makes so wide a gap too narrow, by a few tenths of an eV or, in the widest, by over 2 eV, so levels may lie further from one edge or both than is given, and one just inside the true gap may be missed. The edges' error also passes into the formation energies of charged states, and of those with a shallow or localised carrier.", "Another form of this crystal is 3 meV per atom lower, so this one may be unstable to a distortion that this supercell can't hold."]}, "run_times": {"this_property": ["Our DFT code, r²SCAN single point, 2 runs (8 atoms): 9 s (48 k-points) and 21 s (160 k-points) on 4 vCPUs (AMD EPYC).", "Our DFT code, r²SCAN single point with band energies, 3 runs (8 atoms, 48 k-points): from 12 s (bands at 16 k-points) to 26 s (bands at 97 k-points) on 4 vCPUs (AMD EPYC), summing to 50 s.", "Our DFT code, HSE06 single point with band energies (8 atoms, 48 k-points, bands at 1 k-point): 46 s on 16 vCPUs (AMD EPYC).", "Our DFT code, r²SCAN single point with band energies (8 atoms, 80 k-points, bands at 4 k-points): 24 s on 4 vCPUs (Intel Xeon).", "Our DFT code, r²SCAN DFPT Γ-point phonons, permittivity and Born charges with their ground state (8 atoms, 72 k-points, further k-points of its own for the field's response): 55 s on 16 vCPUs (Intel Xeon).", "pydefect, finite-size charge corrections, 17 runs: 2 to 3 s each on 4 vCPUs (Intel Xeon), summing to 35 s.", "Its runs, timed or not, include those on the perfect crystal, and any on an element, but not those behind its hull of competing phases."]}}